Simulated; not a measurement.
{"formula": "RbNaYCl5", "space_group": "C2/c", "property": "relaxed structure and formation energy", "method": {"name": "r²SCAN+rVV10", "program": "dft"}, "notes": ["The hull is built from a list of measured and predicted phases of these elements, in the same method. Most of those were relaxed by a learned potential and then loosely by DFT, which in a few left the potential's cell as it was.", "In our tests the cohesive energies of 22 transition metals missed by 0.4 eV per atom on average, and a compound carries its elements' errors in proportion.", "A label such as Cl1 counts that element's sites, in the structure's order.", "The formation energy is relative to bcc Rb, bcc Na, hcp Y (ferromagnetic in r²SCAN+rVV10, unlike the real metal; the moments lower that metal by about 40 meV per Y atom) and Cl₂ molecules.", "Our list of phases has no other structure of this formula, so none was compared.", "The gap of a halide in r²SCAN+rVV10 is typically 25 to 35% too narrow, by our tests."], "structure": {"cell": {"a": 8.403, "b": 12.561, "c": 9.762, "beta": 106.61}, "sites": [["Rb", "4e", 0, 0.3506, 0.25], ["Na", "4e", 0, 0.6747, 0.25], ["Y", "4a", 0, 0, 0], ["Cl", "4e", 0, 0.0839, 0.25], ["Cl", "8f", 0.1101, 0.188, 0.5978], ["Cl", "8f", 0.1894, 0.4416, 0.9624]], "relaxed_in": "r²SCAN+rVV10", "before_relaxation": {"source": "a calculated one from the Alexandria database", "space_group": "C2/c", "cell": {"a": 9.015, "b": 12.825, "c": 10.277, "beta": 111.94}, "sites": [["Rb", "4e", 0, 0.3359, 0.25], ["Na", "4e", 0, 0.6874, 0.25], ["Y", "4a", 0, 0, 0], ["Cl", "4e", 0, 0.0646, 0.25], ["Cl", "8f", 0.0973, 0.1918, 0.5857], ["Cl", "8f", 0.1977, 0.448, 0.9316]]}}, "values": {"formation_energy_eV_per_atom": -2.448, "energy_above_hull_meV_per_atom": 61, "cohesive_energy_eV_per_atom": 4.06, "band_gap_eV": 5.33, "gap_is_direct": true, "least_direct_gap_eV": 5.33, "density_g_per_cm3": 2.52, "volume_Å3_per_atom": 30.86, "magnetic_order": "none", "dimensions_of_bonding": 3, "is_polar": false, "nearest_neighbours_Å": {"Na–Cl": 2.61, "Y–Cl": 2.62, "Rb–Cl": 3.22}, "neighbours": {"Rb": "9 Cl at 3.22 to 3.84 Å", "Na": "4 Cl (2 at 2.61 and 2 at 2.66 Å) [NaCl₄, with angles of 97, 99, 113 and 125°]", "Y": "6 Cl (2 at 2.62, 2 at 2.63 and 2 at 2.66 Å) [YCl₆ octahedron, angles 83 to 97°]", "Cl1": "2 Y at 2.66 Å (133° apart) and 1 Rb at 3.35 Å", "Cl2": "1 Na at 2.61 Å, 1 Y at 2.62 Å and 2 Rb at 3.22 and 3.84 Å", "Cl3": "1 Y at 2.63 Å, 1 Na at 2.66 Å and 2 Rb at 3.43 and 3.78 Å"}, "lowest_mixture_of_other_formulas": [{"formula": "RbY2Cl7", "space_group": "Pnma", "share_of_atoms": 0.417, "formation_energy_eV_per_atom": -2.672, "structure_is_from": "the Materials Project"}, {"formula": "Rb2NaYCl6", "space_group": "P2_1/c", "share_of_atoms": 0.417, "formation_energy_eV_per_atom": -2.492, "structure_is_from": "Alexandria"}, {"formula": "NaCl", "space_group": "Fm-3m", "share_of_atoms": 0.167, "formation_energy_eV_per_atom": -2.147, "structure_is_from": "the Materials Project"}], "energy_above_that_mixture_meV_per_atom": 61}, "notes_on_the_results": {"notes": ["DFT reaches this structure both by itself and after a learned potential has taken the relaxation's first steps. No distortion of lower symmetry was looked for, except any that an order of spins or orbitals brings, so the crystal may be unstable against one.", "Through its 4 Cl, Na shares corners with 4 Y. Through its 6 Cl, Y shares corners with 4 Na and 2 Y (Y–Cl–Y 133°). That count leaves out Rb.", "No moments survive from a start with parallel spins.", "The band gap is direct, at Γ."], "on_the_method": {"known_error": "On compounds with a large volume per atom in our tests, it missed measured formation enthalpies by 0.06 eV per atom and volumes by 1.7% on average. Its competing phases and elements may have used any of our builds. Put on one zero, their energies agreed within 0.13 meV per atom in nine of ten, but about one magnetic run in fifty ended in another state."}}, "run_times": {"relaxation_and_ground_state": ["The learned potential PET-MAD, first guess at the structure, which DFT may not use (16 atoms): 11 s on 4 vCPUs (AMD EPYC).", "r²SCAN+rVV10 single point, 3 runs (16 atoms): from 5 s (3×3×3 k-mesh, spin-polarised) to 12 s (96 k-points) on 16 vCPUs, summing to 29 s.", "r²SCAN+rVV10 relaxation, 3 runs (16 atoms): from 4 s (16 k-points, 2 steps) to 10 s (12 k-points, 6 steps) on 16 vCPUs, summing to 22 s.", "r²SCAN+rVV10 single point with band energies, 3 runs (16 atoms, 3×3×3 k-mesh): from 6 s (bands at 31 k-points) to 8 s (bands at 55 k-points) on 16 vCPUs, summing to 20 s.", "Together these used 20 vCPU-minutes."]}}